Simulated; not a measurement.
{"formula": "MnSb", "space_group": "Pmma", "property": "electric field gradients and quadrupole couplings", "method": {"name": "r²SCAN", "program": "dft", "known_error": "In our tests on 74 crystals, none a known magnet or with a U, 83 quadrupole couplings lay typically 10% from the measured ones, but small ones can be far off, and in four salts with nearly degenerate d orbitals Fe's Mössbauer splittings were mostly 1.6 to 3 times too large."}, "notes": ["The gradients are for atoms at rest. Vzz is the tensor's principal value of largest size. A coupling is the size of eQVzz/h, for the isotope's tabulated quadrupole moment Q (Stone, IAEA, INDC(NDS)-0833, 2021). A site's number counts its element's sites in the structure's order.", "Spin–orbit coupling is left out, which can move the gradients at and beside Sb. In our tests it moved some heavy elements' by next to nothing, and Bi's in Bi₂Se₃ by over half.", "The gradients are those of the magnetic state, whose order, uneven filling of the orbitals or slight distortion can give a site a gradient or an asymmetry that the structure's symmetry forbids. Where it makes a site's atoms differ, the largest is given. An NQR line leaves out the hyperfine field of that order, which would split it.", "The remaining notes are on the crystal's structure and ground state.", "r²SCAN can give a metal moments that are too large, or that the real one lacks, and can choose the wrong order.", "r²SCAN's large moments on Mn made several metals' volumes over 5% too large in our tests."], "caution": "Some of these results are doubtful; see the notes after them.", "values": {"sites": {"Mn1": {"Vzz_1e21_V_per_m2": 4.2, "asymmetry": 0.62, "isotope": "55Mn", "quadrupole_coupling_size_MHz": 33.5, "highest_NQR_line_MHz": 9.45}, "Mn2": {"Vzz_1e21_V_per_m2": -1.88, "asymmetry": 0.2, "isotope": "55Mn", "quadrupole_coupling_size_MHz": 15.0, "highest_NQR_line_MHz": 4.47}, "Sb1": {"Vzz_1e21_V_per_m2": -28.3, "asymmetry": 0.88, "Vzz_axis": "along b", "isotope": "121Sb", "quadrupole_coupling_size_MHz": 372, "highest_NQR_line_MHz": 100}, "Sb2": {"Vzz_1e21_V_per_m2": -10.4, "asymmetry": 0.33, "Vzz_axis": "along a (towards a neighbouring Mn)", "isotope": "121Sb", "quadrupole_coupling_size_MHz": 137, "highest_NQR_line_MHz": 40.3}}}, "structure": {"cell": {"a": 5.456, "b": 4.284, "c": 7.549}, "sites": [["Mn", "2a", 0, 0, 0], ["Mn", "2f", 0.25, 0.5, 0.1919], ["Sb", "2e", 0.25, 0, 0.4037], ["Sb", "2f", 0.25, 0.5, 0.8219]], "relaxed_in": "r²SCAN", "starting_structure": "a calculated one from the Open Quantum Materials Database"}, "ground_state": {"method": "r²SCAN", "program": "dft", "energy_above_hull_meV_per_atom": 137, "magnetic_order": "antiferromagnetic"}, "notes_on_the_results": {"notes": ["By Löwdin's projections, Sb1's p orbital along the axis of Vzz holds 1.34 electrons, and the two across it 1.09 each on average; Sb2's p orbital along the axis of Vzz holds 1.34 electrons, and the two across it 1.27 each on average. These counts move charge from anions to cations, so they compare only between sites with like neighbours, and to about 0.03 electron. In our tests such counts followed large changes of a gradient, but not always those of about 10%.", "At Mn1 and Mn2, a coarser mesh of k-points may change the gradient by up to a quarter, or by 0.04 × 10²¹ V/m² where it is small.", "Where the asymmetry is near 1, Vzz's sign and axis say little.", "The remaining notes are on the crystal's structure and ground state.", "The crystal lies 137 meV per atom above another structure of this formula, in space group P6_3/mmc."]}, "run_times": {"this_property": ["r²SCAN single point with electric field gradients, 2 runs (16 atoms, spin-polarised): 39 s (252 k-points) and 60 s (528 k-points) on 16 vCPUs (Intel Xeon).", "r²SCAN single point (16 atoms, 252 k-points, spin-polarised): 83 s on 16 vCPUs (Intel Xeon).", "Together these used 49 vCPU-minutes."]}}